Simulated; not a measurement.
{"material": "Ba(110) on Al-ended V₂AlC(0001) (211 MAX structure)", "family": "metal films on conducting carbides and nitrides", "design": {"metal": "Ba(110)", "substrate": "V2AlC(0001):Al"}, "interface": "Ba(110) on Al-ended V₂AlC(0001) (211 MAX structure)", "metal_structure": "bcc", "model": "A clean film on a clean face, at 0 K. It is strained to a common cell with at least six of its atoms to a layer, and never to a smaller one or a multiple of that, even where the two lattices match, so it usually meets the face at many different sites. The work of adhesion is the work to part them, or twice the metal's surface energy if that is less. The contact angle follows from it by the Young–Dupré equation.", "method": "r²SCAN+rVV10 with PAW at 450 eV, in the DFT code. The learned potential PET-MAD searched for the face's reconstruction and the film's placing, and DFT relaxed the lowest that it found, with the ceramic's lower half held and the film's outer layers rigid. There is no dipole correction. Each material's crystal and surface energy, and an insulator's band edges, were calculated once beforehand, and aren't among this design's timed runs.", "check_against_measurements": {"summary": "The work of adhesion was compared with published wetting, mostly read at second hand (Samsonov 1980, Xiao 1996, Nicholas 1998, Frage 2002, and others). Nearly all is of liquid drops, whose works were divided by 0.78, the median ratio of the liquids' measured tensions to the calculated surface energies. Only six pairs on these crystals were scored, too few for a verdict. Changes between Ag, Cu, Co and Ni on TiN were 0.89 J/m² off, against 1.68 for predicting none. The one change of substrate was 2.7 J/m² off, against a single doubtful angle for Co on ZrN, so the least change is supported only for a change of metal. On TiN and TiC, Ag, Cu, Co and Sn came out 0.5 to 1.2 J/m² too high. Pairs that reacted in the laboratory or were disputed were left out, though some are allowed here, such as Co on TiC. The angle was not scored, and the height is unchecked. Those six are all on the rock salt structure. Two that were found later, Cu on Mo₂C and Ag on Ti₂SnC, were missed by 0.1 and 0.2 J/m². The second was calculated to wet fully, so its value is just twice silver's surface energy. The other structures are unchecked, as are films of Sb, Bi and compounds.", "properties": {"work of adhesion": {"bar": "missed, with an error in a change of 1.30 J/m² where at most 0.45 was allowed, on 4 independent changes where 8 were needed", "least_change_taken_as_resolved": "1.5 J/m²"}}}, "warnings": ["This face's ending names its highest atoms, or an ionic crystal's highest cation, which needn't make up its whole outer plane."], "work_of_adhesion_J_per_m2": 0.8, "work_to_part_J_per_m2": 1.48, "work_to_part_before_sides_relax_J_per_m2": 1.58, "work_to_part_by_PET_MAD_J_per_m2": 1.4, "given_back_as_sides_relax_J_per_m2": {"film": 0.03, "ceramic": 0.07}, "contact_angle_degrees": 0, "metal_surface_energy_J_per_m2": 0.4, "ceramic_surface_energy_mean_of_both_faces_J_per_m2": 2.72, "first_layer_above_highest_ceramic_atom_angstrom": 2.87, "first_layer_to_nearest_ceramic_atom": {"Ba–Al": {"least_angstrom": 3.17, "mean_angstrom": 3.33, "film_atoms": 6, "film_atoms_near_the_least": 6, "near_means_within_angstrom": 0.35}, "Ba–V": {"least_angstrom": 5.23, "mean_angstrom": 5.31, "film_atoms": 6, "film_atoms_near_the_least": 6, "near_means_within_angstrom": 0.35}, "Ba–C": {"least_angstrom": 6.23, "mean_angstrom": 6.4, "film_atoms": 6, "film_atoms_near_the_least": 6, "near_means_within_angstrom": 0.35}}, "in_the_top_angstrom_of_a_cell_of_the_bare_face": "1 Al", "area_angstrom2": 107.7, "film_principal_strains": [0.0164, -0.0041], "angle_as_laid_between_film_shortest_in_plane_bond_and_face_shortest_repeat_degrees": 0.0, "k_mesh": [3, 2, 1], "crystals": ["V₂AlC is indexed in P63/mmc, with a = 2.880 Å, c = 13.098 Å, as DFT relaxed it. It started from the Materials Project's entry mp-1025497, which PET-MAD relaxed first."], "structure_relaxed_by_PET_MAD": {"cell_angstrom": [[-4.32, 7.482, 0.0], [-8.64, -9.977, 0.0], [0.0, 0.0, 35.681]], "elements": ["Al", "Al", "Al", "Al", "Al", "Al", "Al", "Al", "Al", "Al", "Al", "Al", "Al", "Al", "Al", "V", "V", "V", "V", "V", "V", "V", "V", "V", "V", "V", "V", "V", "V", "V", "C", "C", "C", "C", "C", "C", "C", "C", "C", "C", "C", "C", "C", "C", "C", "V", "V", "V", "V", "V", "V", "V", "V", "V", "V", "V", "V", "V", "V", "V", "Al", "Al", "Al", "Al", "Al", "Al", "Al", "Al", "Al", "Al", "Al", "Al", "Al", "Al", "Al", "V", "V", "V", "V", "V", "V", "V", "V", "V", "V", "V", "V", "V", "V", "V", "C", "C", "C", "C", "C", "C", "C", "C", "C", "C", "C", "C", "C", "C", "C", "V", "V", "V", "V", "V", "V", "V", "V", "V", "V", "V", "V", "V", "V", "V", "Ba", "Ba", "Ba", "Ba", "Ba", "Ba", "Ba", "Ba", "Ba", "Ba", "Ba", "Ba", "Ba", "Ba", "Ba", "Ba", "Ba", "Ba", "Ba", "Ba", "Ba", "Ba", "Ba", "Ba"], "positions_angstrom": [[-10.096, -4.101, 16.489], [-8.674, -1.624, 16.526], [-7.157, 0.8, 16.522], [-5.766, 3.256, 16.477], [-8.617, -6.712, 16.446], [-7.216, -4.215, 16.526], [-5.719, -1.616, 16.415], [-4.326, 0.825, 16.28], [-2.912, 3.313, 16.56], [-11.52, -1.666, 16.267], [-5.8, -6.697, 16.455], [-4.318, -4.11, 16.557], [-2.899, -1.591, 16.456], [-1.428, 0.844, 16.579], [-4.289, 5.851, 16.5], [-8.639, -3.321, 14.302], [-7.201, -0.826, 14.291], [-5.77, 1.659, 14.267], [-4.317, 4.151, 14.308], [-7.201, -5.827, 14.291], [-5.757, -3.331, 14.306], [-4.314, -0.836, 14.249], [-2.862, 1.668, 14.285], [-10.086, -5.822, 14.317], [-10.068, -0.831, 14.261], [-8.634, 1.663, 14.32], [-2.884, -3.324, 14.309], [-1.432, -0.819, 14.292], [-8.652, -8.317, 14.262], [-11.518, -3.336, 14.261], [-10.077, -2.498, 13.149], [-8.635, 0.008, 13.156], [-7.209, 2.498, 13.166], [-5.761, 4.988, 13.178], [-8.644, -4.989, 13.177], [-7.198, -2.495, 13.171], [-5.764, -0.002, 13.142], [-4.319, 2.493, 13.161], [-2.881, 4.977, 13.162], [-7.202, -7.484, 13.148], [-5.757, -4.992, 13.176], [-4.322, -2.504, 13.158], [-2.875, 0.004, 13.147], [-1.442, 2.503, 13.15], [0.0, -0.002, 13.142], [-10.074, -4.167, 12.03], [-8.634, -1.669, 12.027], [-7.206, 0.834, 12.025], [-5.763, 3.329, 12.035], [-8.642, -6.644, 12.027], [-7.2, -4.16, 12.04], [-5.765, -1.674, 12.026], [-4.319, 0.834, 12.02], [-2.883, 3.326, 12.03], [-11.518, -1.666, 12.016], [-5.757, -6.645, 12.029], [-4.323, -4.163, 12.036], [-2.875, -1.673, 12.029], [-1.442, 0.829, 12.018], [-4.325, 5.808, 12.029], [-8.64, -3.325, 9.853], [-7.2, -0.831, 9.853], [-5.76, 1.663, 9.853], [-4.32, 4.157, 9.853], [-7.2, -5.82, 9.853], [-5.76, -3.325, 9.853], [-4.32, -0.831, 9.853], [-2.88, 1.663, 9.853], [-10.08, -5.82, 9.853], [-10.08, -0.831, 9.853], [-8.64, 1.663, 9.853], [-2.88, -3.325, 9.853], [-1.44, -0.831, 9.853], [-8.64, -8.314, 9.853], [-11.52, -3.325, 9.853], [-10.082, -4.155, 7.694], [-8.642, -1.661, 7.694], [-7.202, 0.833, 7.694], [-5.762, 3.327, 7.694], [-8.642, -6.65, 7.694], [-7.202, -4.155, 7.694], [-5.762, -1.661, 7.694], [-4.322, 0.833, 7.694], [-2.882, 3.327, 7.694], [-11.522, -1.661, 7.694], [-5.762, -6.65, 7.694], [-4.322, -4.155, 7.694], [-2.882, -1.661, 7.694], [-1.442, 0.833, 7.694], [-4.322, 5.821, 7.694], [-10.082, -2.492, 6.545], [-8.642, 0.002, 6.545], [-7.202, 2.496, 6.545], [-5.762, 4.99, 6.545], [-8.642, -4.986, 6.545], [-7.202, -2.492, 6.545], [-5.762, 0.002, 6.545], [-4.322, 2.496, 6.545], [-2.882, 4.99, 6.545], [-7.202, -7.48, 6.545], [-5.762, -4.986, 6.545], [-4.322, -2.492, 6.545], [-2.882, 0.002, 6.545], [-1.442, 2.496, 6.545], [-0.002, 0.002, 6.545], [-8.642, -3.323, 5.5], [-7.202, -0.829, 5.5], [-5.762, 1.665, 5.5], [-4.322, 4.159, 5.5], [-7.202, -5.817, 5.5], [-5.762, -3.323, 5.5], [-4.322, -0.829, 5.5], [-2.882, 1.665, 5.5], [-10.082, -5.817, 5.5], [-10.082, -0.829, 5.5], [-8.642, 1.665, 5.5], [-2.882, -3.323, 5.5], [-1.442, -0.829, 5.5], [-8.642, -8.311, 5.5], [-11.522, -3.323, 5.5], [-11.668, -1.811, 19.346], [-8.813, 1.54, 19.467], [-14.56, -5.087, 19.404], [-14.031, 1.759, 19.445], [-11.188, 5.097, 19.42], [-16.96, -1.51, 19.358], [-14.297, -1.657, 23.034], [-11.425, 1.684, 23.087], [-8.525, 5.007, 23.052], [-12.129, -5.38, 23.101], [-9.269, -2.06, 23.094], [-6.344, 1.27, 23.1], [-11.764, -1.851, 26.639], [-8.884, 1.474, 26.639], [-14.644, -5.177, 26.639], [-13.924, 1.89, 26.639], [-11.044, 5.216, 26.639], [-16.804, -1.436, 26.639], [-14.284, -1.643, 30.181], [-11.404, 1.682, 30.181], [-8.524, 5.008, 30.181], [-12.124, -5.384, 30.181], [-9.244, -2.059, 30.181], [-6.364, 1.266, 30.181]]}, "structure_relaxed_by_DFT": {"cell_angstrom": [[-4.32, 7.482, 0.0], [-8.64, -9.977, 0.0], [0.0, 0.0, 35.681]], "elements": ["Al", "Al", "Al", "Al", "Al", "Al", "Al", "Al", "Al", "Al", "Al", "Al", "Al", "Al", "Al", "V", "V", "V", "V", "V", "V", "V", "V", "V", "V", "V", "V", "V", "V", "V", "C", "C", "C", "C", "C", "C", "C", "C", "C", "C", "C", "C", "C", "C", "C", "V", "V", "V", "V", "V", "V", "V", "V", "V", "V", "V", "V", "V", "V", "V", "Al", "Al", "Al", "Al", "Al", "Al", "Al", "Al", "Al", "Al", "Al", "Al", "Al", "Al", "Al", "V", "V", "V", "V", "V", "V", "V", "V", "V", "V", "V", "V", "V", "V", "V", "C", "C", "C", "C", "C", "C", "C", "C", "C", "C", "C", "C", "C", "C", "C", "V", "V", "V", "V", "V", "V", "V", "V", "V", "V", "V", "V", "V", "V", "V", "Ba", "Ba", "Ba", "Ba", "Ba", "Ba", "Ba", "Ba", "Ba", "Ba", "Ba", "Ba", "Ba", "Ba", "Ba", "Ba", "Ba", "Ba", "Ba", "Ba", "Ba", "Ba", "Ba", "Ba"], "positions_angstrom": [[-10.084, -4.09, 16.449], [-8.704, -1.618, 16.474], [-7.139, 0.798, 16.509], [-5.756, 3.237, 16.412], [-8.614, -6.723, 16.39], [-7.202, -4.237, 16.463], [-5.711, -1.598, 16.343], [-4.319, 0.812, 16.23], [-2.931, 3.322, 16.539], [-11.526, -1.662, 16.215], [-5.81, -6.706, 16.404], [-4.315, -4.088, 16.541], [-2.921, -1.581, 16.377], [-1.441, 0.832, 16.56], [-4.265, 5.862, 16.425], [-8.643, -3.321, 14.257], [-7.211, -0.823, 14.244], [-5.771, 1.66, 14.229], [-4.317, 4.158, 14.264], [-7.199, -5.825, 14.25], [-5.756, -3.327, 14.266], [-4.322, -0.837, 14.194], [-2.861, 1.67, 14.241], [-10.092, -5.82, 14.284], [-10.074, -0.831, 14.211], [-8.632, 1.665, 14.296], [-2.893, -3.325, 14.269], [-1.44, -0.815, 14.237], [-8.662, -8.318, 14.216], [-11.517, -3.338, 14.214], [-10.075, -2.499, 13.113], [-8.638, 0.013, 13.125], [-7.209, 2.499, 13.139], [-5.763, 4.989, 13.146], [-8.645, -4.988, 13.148], [-7.198, -2.495, 13.14], [-5.769, -0.001, 13.109], [-4.32, 2.495, 13.133], [-2.881, 4.977, 13.127], [-7.206, -7.483, 13.116], [-5.755, -4.991, 13.149], [-4.323, -2.506, 13.121], [-2.876, 0.006, 13.11], [-1.444, 2.507, 13.117], [0.0, -0.004, 13.106], [-10.075, -4.166, 12.001], [-8.634, -1.666, 11.996], [-7.207, 0.838, 11.998], [-5.762, 3.331, 12.007], [-8.642, -6.641, 12.001], [-7.2, -4.158, 12.012], [-5.767, -1.671, 11.996], [-4.321, 0.838, 11.989], [-2.885, 3.327, 12.001], [-11.519, -1.664, 11.986], [-5.757, -6.642, 12.002], [-4.324, -4.164, 12.01], [-2.876, -1.671, 11.997], [-1.442, 0.832, 11.985], [-4.325, 5.811, 11.997], [-8.64, -3.325, 9.853], [-7.2, -0.831, 9.853], [-5.76, 1.663, 9.853], [-4.32, 4.157, 9.853], [-7.2, -5.82, 9.853], [-5.76, -3.325, 9.853], [-4.32, -0.831, 9.853], [-2.88, 1.663, 9.853], [-10.08, -5.82, 9.853], [-10.08, -0.831, 9.853], [-8.64, 1.663, 9.853], [-2.88, -3.325, 9.853], [-1.44, -0.831, 9.853], [-8.64, -8.314, 9.853], [-11.52, -3.325, 9.853], [-10.082, -4.155, 7.694], [-8.642, -1.661, 7.694], [-7.202, 0.833, 7.694], [-5.762, 3.327, 7.694], [-8.642, -6.65, 7.694], [-7.202, -4.155, 7.694], [-5.762, -1.661, 7.694], [-4.322, 0.833, 7.694], [-2.882, 3.327, 7.694], [-11.522, -1.661, 7.694], [-5.762, -6.65, 7.694], [-4.322, -4.155, 7.694], [-2.882, -1.661, 7.694], [-1.442, 0.833, 7.694], [-4.322, 5.821, 7.694], [-10.082, -2.492, 6.545], [-8.642, 0.002, 6.545], [-7.202, 2.496, 6.545], [-5.762, 4.99, 6.545], [-8.642, -4.986, 6.545], [-7.202, -2.492, 6.545], [-5.762, 0.002, 6.545], [-4.322, 2.496, 6.545], [-2.882, 4.99, 6.545], [-7.202, -7.48, 6.545], [-5.762, -4.986, 6.545], [-4.322, -2.492, 6.545], [-2.882, 0.002, 6.545], [-1.442, 2.496, 6.545], [-0.002, 0.002, 6.545], [-8.642, -3.323, 5.5], [-7.202, -0.829, 5.5], [-5.762, 1.665, 5.5], [-4.322, 4.159, 5.5], [-7.202, -5.817, 5.5], [-5.762, -3.323, 5.5], [-4.322, -0.829, 5.5], [-2.882, 1.665, 5.5], [-10.082, -5.817, 5.5], [-10.082, -0.829, 5.5], [-8.642, 1.665, 5.5], [-2.882, -3.323, 5.5], [-1.442, -0.829, 5.5], [-8.642, -8.311, 5.5], [-11.522, -3.323, 5.5], [-11.66, -1.85, 19.375], [-8.886, 1.526, 19.527], [-14.565, -5.056, 19.376], [-13.928, 1.784, 19.488], [-11.131, 5.138, 19.425], [-16.996, -1.409, 19.394], [-14.291, -1.655, 23.08], [-11.419, 1.684, 23.18], [-8.521, 4.997, 23.114], [-12.15, -5.407, 23.149], [-9.263, -2.072, 23.136], [-6.37, 1.238, 23.172], [-11.771, -1.85, 26.677], [-8.891, 1.475, 26.677], [-14.651, -5.176, 26.677], [-13.931, 1.891, 26.677], [-11.051, 5.216, 26.677], [-16.811, -1.434, 26.677], [-14.291, -1.642, 30.219], [-11.411, 1.683, 30.219], [-8.531, 5.009, 30.219], [-12.131, -5.384, 30.219], [-9.251, -2.058, 30.219], [-6.371, 1.268, 30.219]]}, "work_of_adhesion_is_capped": "The calculated work to part is larger than the metal's own work of cohesion, so the work of adhesion is the latter. The work to part is the interface's, and a margin of under about 0.1 J/m² doesn't settle which would break first.", "run_times": ["search of a film's placings with PET-MAD (144 atoms): 125 s on 16 vCPUs (AMD EPYC).", "r²SCAN+rVV10 relaxation of a slab, 5 runs (24 to 144 atoms): 29 to 734 s each on 16 vCPUs (Intel Xeon)."]}